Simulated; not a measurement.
{"formula": "CsK2Sc(PO4)2", "space_group": "P-3m1", "property": "surface energy and band edges", "of": {"face": "(1 0 -1 0)", "termination": "K (out of KPO), with O at 0.13 Å, PO (out of KPO) at 1.59 Å and 2 O at 2.32 Å beneath it as cut"}, "method": {"name": "r²SCAN on a slab, with HSE06 for the band edges that are marked so", "program": "dft", "known_error": "In our tests on ten faces, ionisation energies were on average 0.4 eV off in HSE06 and 0.8 in r²SCAN, and up to 1.1 and 1.7 too low (MgO), and seven faces' affinities 0.3 and 0.4 eV off on average, and up to 0.9 and 1.2; the surface energy is untested."}, "notes": ["The band edges are the crystal's own, and leave out the face's states in the gap.", "The cut isn't flat, but goes round some atoms.", "The cut breaks 13.9 K–O (2.70 to 2.85 Å), 9.2 Cs–O (3.23 to 3.25 Å) and 4.6 Sc–O (2.10 Å) bonds per nm², for the two new faces together.", "The slab is bare and stoichiometric. A learned potential (PET-OMat) chose its cut and starting positions, from which r²SCAN relaxed it, with its middle held. A reconstruction may have been missed.", "The remaining notes are on the crystal's structure and ground state.", "The gap in r²SCAN is typically 20 to 30% too narrow, by our tests."], "structure": {"cell": {"a": 5.507, "c": 7.863}, "sites": [["Cs", "1a", 0, 0, 0], ["K", "2d", "1/3", "2/3", 0.2563], ["Sc", "1b", 0, 0, 0.5], ["P", "2d", "1/3", "2/3", 0.7201], ["O", "2d", "1/3", "2/3", 0.9125], ["O", "6i", 0.1807, 0.8193, 0.6519]], "relaxed_in": "r²SCAN", "starting_structure": "a measured one from the Crystallography Open Database", "slab": {"atoms": 70, "thickness_A": 23.8, "surface_cell": {"a": 5.51, "b": 7.86, "gamma": 90.0}}}, "values": {"surface_energy_J_per_m2": 0.73, "ionisation_energy_eV": 5.01, "electron_affinity_eV": 0.24, "ionisation_energy_hse06_eV": 5.82, "electron_affinity_hse06_eV": -0.33, "filled_surface_states_above_valence_top_eV": 0.43, "tensile_surface_stress_averaged_over_directions_N_per_m": 0.9, "outer_atoms_move_out_from_slab_middle_A": {"K": 0.16}}, "ground_state": {"method": "r²SCAN", "program": "dft", "energy_above_hull_meV_per_atom": 0, "magnetic_order": "none"}, "run_times": {"this_property": ["The learned potential PET-OMat, first guess at the structure, which DFT may not use (14 atoms): 13 s on 4 vCPUs (AMD EPYC).", "The learned potential PET-OMat, screening and relaxations of candidate slabs, 3 runs (at most 128 atoms): from 5.4 min (1 face) to 19 min (12 faces) on 16 vCPUs (AMD EPYC), summing to 31 min.", "r²SCAN relaxation in a fixed cell, 8 runs (cell with vacuum): from 28 s (42 atoms, 9 k-points, 6 steps) to 1.9 min (140 atoms, 4 k-points, 8 steps) on 16 vCPUs (AMD EPYC), summing to 8.1 min.", "r²SCAN single point, 11 runs: from 12 s (28 atoms, 48 k-points) to 71 s (140 atoms, 6 k-points, cell with vacuum) on 16 vCPUs (AMD EPYC), summing to 5.8 min.", "r²SCAN single point, 3 runs: from 17 s (14 atoms, 72 k-points) to 25 s (28 atoms, 36 k-points) on 4 vCPUs (AMD EPYC), summing to 64 s.", "r²SCAN single point with band energies, 4 runs (cell with vacuum): from 51 s (70 atoms, 12 k-points, bands at 22 k-points) to 2.6 min (140 atoms, 6 k-points, bands at 14 k-points) on 16 vCPUs (AMD EPYC), summing to 6.8 min.", "r²SCAN single point with band energies (14 atoms, 36 k-points, bands at 1 k-point): 6 s on 4 vCPUs (AMD EPYC).", "HSE06 single point with band energies (14 atoms, 36 k-points, bands at 1 k-point): 12 s on 16 vCPUs (AMD EPYC).", "HSE06 single point, 3 runs (cell with vacuum): from 36 s (42 atoms, 6 k-points) to 2.8 min (84 atoms, 4 k-points) on 16 vCPUs (AMD EPYC), summing to 4.9 min.", "Together these used 15 vCPU-hours.", "These runs were for 4 cuts of its faces together."]}}